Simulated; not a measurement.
{"formula": "CuInTiS4", "space_group": "Imma", "property": "surface energy and work function", "of": {"face": "(0 1 1)", "termination": "half a plane of In, with Cu at 0.75 Å beneath it as cut"}, "method": {"name": "r²SCAN on a slab", "program": "dft", "known_error": "In our r²SCAN tests, work functions were 0.2 eV too low on average and up to 0.7 (37 faces of 16 crystals), and five elements' mean surface energies within 21% of measurement; compounds' are untested."}, "notes": ["The surface stress is rough: in our test on one face of a metal, it went from 0.8 to 1.9 N/m with the mesh and the thickness.", "The cut leaves half of one plane on each side, and a face that ends in a whole plane can have very different values.", "The cut breaks 6.6 In–S (2.56 to 2.68 Å) and 4.4 Cu–S (2.31 Å) bonds per nm², for the two new faces together.", "The slab is bare and stoichiometric. A learned potential (PET-OMat) chose its cut and starting positions, from which r²SCAN relaxed it. A reconstruction may have been missed, and no other thickness was tried.", "The remaining notes are on the crystal's structure and ground state.", "r²SCAN puts Cu's and Ag's filled d levels too high, so such a compound's gap is typically 0.6 to 1.1 eV too narrow, and can close."], "structure": {"cell": {"a": 7.103, "b": 7.314, "c": 10.467}, "sites": [["Cu", "4e", 0, 0.25, 0.6247], ["In", "4a", 0, 0, 0], ["Ti", "4c", 0.25, 0.25, 0.25], ["S", "8h", 0, 0.0166, 0.2562], ["S", "8i", 0.2483, 0.25, 0.4859]], "relaxed_in": "r²SCAN", "starting_structure": "a calculated one from the Alexandria database", "slab": {"atoms": 56, "thickness_A": 12.0, "surface_cell": {"a": 7.31, "b": 12.42, "gamma": 88.2}}}, "values": {"surface_energy_J_per_m2": 0.54, "work_function_eV": 5.52, "tensile_surface_stress_averaged_over_directions_N_per_m": 0.2, "outer_atoms_move_out_from_slab_middle_A": {"In": 0.36}}, "ground_state": {"method": "r²SCAN", "program": "dft", "energy_above_hull_meV_per_atom": 25, "magnetic_order": "none"}, "notes_on_the_results": {"notes": ["Another cut of this face gives 0.55 J/m², as the mean of its two sides."]}, "run_times": {"this_property": ["The learned potential PET-OMat, first guess at the structure, which DFT may not use (14 atoms): 10 s on 4 vCPUs (AMD EPYC).", "The learned potential PET-OMat, screening and relaxations of candidate slabs, 3 runs (at most 112 atoms): from 2.0 min (1 face) to 4.8 min (12 faces) on 16 vCPUs, summing to 9.1 min.", "r²SCAN relaxation in a fixed cell, 6 runs (cell with vacuum): from 38 s (28 atoms, 30 k-points, 5 steps) to 6.5 min (84 atoms, 15 k-points, 9 steps) on 16 vCPUs (Intel Xeon), summing to 13 min.", "r²SCAN single point, 12 runs: from 32 s (14 atoms, 704 k-points) to 5.1 min (84 atoms, 32 k-points, cell with vacuum) on 16 vCPUs (Intel Xeon), summing to 25 min.", "r²SCAN single point with band energies, 2 runs (cell with vacuum): 3.4 min (42 atoms, 64 k-points, bands at 20 k-points) and 9.9 min (84 atoms, 32 k-points, bands at 17 k-points) on 16 vCPUs (Intel Xeon).", "Together these used 16 vCPU-hours.", "These runs were for 6 cuts of its faces together."]}}